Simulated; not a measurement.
{"formula": "HgMoCl5", "space_group": "P-1", "property": "band gap", "method": {"name": "HSE06, without phonons or spin–orbit coupling", "program": "dft", "known_error": "In our one test on a magnet of a 4d or 5d metal HSE06's gap was about 2 eV wider than the measured one, and in 44 magnetic insulators of 3d metals it missed by 0.7 eV on average."}, "notes": ["The least direct gap is taken within one spin.", "Excitations within a partly filled d shell can absorb light far below this gap.", "Spin–orbit coupling, which is left out, may change this gap.", "An atomic sphere holds only a third to three quarters of a 4d or 5d ion's spin.", "Coordinates of k are in the reciprocal axes of the conventional cell.", "The remaining notes are on the crystal's structure and ground state.", "r²SCAN+U+rVV10 can choose the wrong magnetic order, or give one to a crystal that really has none."], "caution": "The crystal's structure or ground state is in some doubt; see the notes after the results.", "structure": {"cell": {"a": 6.238, "b": 7.177, "c": 9.679, "alpha": 82.14, "beta": 67.66, "gamma": 81.05}, "sites": [["Hg", "2i", 0.2115, 0.4063, 0.5972], ["Mo", "1a", 0, 0, 0], ["Mo", "1d", 0.5, 0, 0], ["Cl", "2i", -0.0175, 0.7666, 0.4936], ["Cl", "2i", 0.1457, 0.2164, 0.1128], ["Cl", "2i", 0.2415, 0.7442, 0.0909], ["Cl", "2i", 0.3725, 0.0299, 0.7835], ["Cl", "2i", 0.4094, 0.5477, 0.707]], "relaxed_in": "r²SCAN+U+rVV10 (U = 2.7 eV on Mo)", "starting_structure": "a calculated one from the Alexandria database"}, "values": {"band_gap_eV": 3.26, "gap_type": "between opposite spins", "valence_top_at": "zone-boundary point k = (0.5, 0.5, 0.5)", "conduction_bottom_at": "zone-boundary point k = (0.5, 0, 0)", "least_direct_gap_eV": 3.32, "least_direct_gap_at": "zone-boundary point k = (0.5, 0, 0.5)", "band_gap_with_spin_orbit_eV": null, "sizes_of_the_largest_moments_within_atomic_spheres_μB": {"Mo": 2.0}}, "ground_state": {"method": "r²SCAN+U+rVV10", "program": "dft", "energy_above_hull_meV_per_atom": 64, "band_gap_eV": 3.45, "band_gap_with_spin_orbit_eV": 3.4, "magnetic_order": "ferrimagnetic"}, "notes_on_the_results": {"notes": ["The valence top is in the spin of the positive moments, and the conduction bottom in the other.", "HSE06 with spin–orbit coupling isn't set up here for magnets. The change that the coupling makes in r²SCAN+U+rVV10 would leave a gap of 3.21 eV, but what it does to this partly filled shell there needn't hold in HSE06.", "The remaining notes are on the crystal's structure and ground state.", "Started from a learned potential's guess instead, DFT relaxes the crystal into another form, with space group C2/m and 27.50 Å³ per atom, which is 5 meV per atom lower, and which the energy above the hull doesn't count.", "Its opposed Mo moments are equal, as in an antiferromagnet, and it counts as ferrimagnetic only because no symmetry relates their sites.", "In rougher runs, whose k-points may differ, another magnetic order lies only 2.6 meV per Mo above the one that is given, and has a gap in r²SCAN+U+rVV10 that is about 0.4 eV narrower.", "A U works against bonds between atoms of Mo or W, and favours moments in their place. In this crystal, atoms of Mo or W have moments, and their polyhedra share edges or faces. Not all such neighbours really bond. But if these do, their moments, their couplings and the gap may be false, and a form with shorter bonds may be more stable.", "The gap in r²SCAN+U+rVV10 may be too narrow, but a U on Mo or W can also open a gap in a crystal that is really a metal."]}, "run_times": {"this_property": ["HSE06 single point with band energies (14 atoms, 18 k-points, bands at 7 k-points, spin-polarised): 47 s on 16 vCPUs (Intel Xeon).", "PBEsol+U single point (14 atoms, 6 k-points, spin-polarised): 12 s on 4 vCPUs (Intel Xeon).", "HSE06 single point (14 atoms, 18 k-points, spin-polarised): 32 s on 16 vCPUs (Intel Xeon).", "Together these used 22 vCPU-minutes."]}}